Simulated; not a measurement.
{"formula": "Na2Ti2As2O", "space_group": "I4/mmm", "property": "relaxed structure and ground state", "method": {"name": "SCAN", "program": "VASP 6.6.1", "in_general": "The crystal is relaxed with density functional theory in VASP, a plane-wave PAW code, using SCAN, a meta-GGA functional, with spin. DFT starts from a learned potential's guess (PET-MAD or PET-OMat) where that lies near the starting structure, and from the starting structure too where the guess goes far. A few collinear magnetic orders are tried wherever a moment survives, and the relaxation keeps the starting symmetry unless such an order lowers it. All this is at 0 K, for perfectly ordered crystals, without zero-point energy, spin–orbit coupling, a Hubbard U or long-range dispersion forces. VASP gives the energies, forces and stresses, and our own optimiser moves the atoms and the cell, with the stress corrected for the finite cutoff."}, "caution": "Some of these results are doubtful; see the notes after them.", "structure": {"cell": {"a": 4.053, "c": 15.138}, "sites": [["Na", "4e", 0, 0, 0.181], ["Ti", "4c", 0, 0.5, 0], ["As", "4e", 0, 0, 0.3813], ["O", "2a", 0, 0, 0]], "relaxed_in": "SCAN", "starting_structure": "a calculated one from the Materials Project", "before_relaxation": {"space_group": "I4/mmm", "cell": {"a": 4.07, "c": 15.477}, "sites": [["Na", "4e", 0, 0, 0.182], ["Ti", "4c", 0, 0.5, 0], ["As", "4e", 0, 0, 0.3825], ["O", "2a", 0, 0, 0]]}}, "values": {"volume_Å3_per_atom": 17.77, "density_g_per_cm3": 4.11, "formation_energy_eV_per_atom": -1.428, "band_gap_eV": 0.16, "least_direct_gap_eV": 0.33, "magnetic_order": "antiferromagnetic", "net_spin_moment_μB_per_formula_unit": 0.0, "largest_atomic_spin_moment_μB": 0.49}, "notes_on_the_results": {"notes": ["Relaxed Na₂Ti₂As₂O: space group I4/mmm, 7 atoms in the primitive cell, 17.77 Å³ per atom, 4.11 g/cm³", "Neighbours: Na has 1 O at 2.74 Å and 5 As (4 at 3.02 and 1 at 3.03 Å) [NaOAs₅ octahedron, angles 72 to 108°]. Ti has 2 O at 2.03 Å (180° apart), 4 As at 2.71 Å and 4 Ti at 2.87 Å [TiO₂As₄ octahedron, angles 83 to 97°]. As has 4 Ti at 2.71 Å and 5 Na (4 at 3.02 and 1 at 3.03 Å). O has 4 Ti at 2.03 Å and 2 Na at 2.74 Å. The shortest Na–Ti distance is 3.41 Å and Na–Na 3.55 Å.", "Formation energy: −1.428 eV per atom, from bcc Na (space group Im-3m), ω-Ti (space group P6/mmm, ferrimagnetic in SCAN, unlike the real metal; SCAN puts this form 27 meV per atom lower than hcp Ti), grey As (space group R-3m) and O₂ molecules.", "Magnetism: antiferromagnetic, with no net moment. Spins are opposed in half of the Ti–Ti pairs at 2.87 Å and in half at 4.05 Å. The pairs that O bridges at over 140° are Ti–O–Ti at 4.05 Å (180°), all opposed. The moments within atomic spheres, whose radii are about 0.4 of each atom's shortest bond and so grow with it, are Ti ±0.49; As ±0.07 and 0.00 μB.", "This is the lowest state found from nine collinear starts. On the structure relaxed from parallel spins, rougher runs with fewer k-points give the states these energies in meV per Ti, by the share of Ti–Ti pairs that are opposed: this order (half at 2.87 Å, half at 4.06 Å and half at 7.56 Å), −8.5; parallel, 0; none at 2.87 Å, none at 4.06 Å and all at 7.56 Å, +3.9; all at 2.87 Å, none at 4.06 Å and all at 7.56 Å (0.2 μB on Ti), +28; half at 2.87 Å, all at 4.06 Å and none at 7.56 Å (0.2 μB on Ti), +50. With each relaxed and with the full k-points, this state lies 19.4 meV per Ti below parallel spins. The list leaves out further states, from +10.1 up.", "This order shifts atoms by up to 0.03 Å, which is averaged out in the structure above.", "Band gap (SCAN): 0.16 eV, indirect. The least direct gap is 0.33 eV. That is in the zone of the magnetic cell, which is 4 times as large as the crystal's primitive cell and folds its bands."]}, "run_times": {"this_calculation": ["The learned potential PET-MAD, first guess at the structure, which DFT may not use (7 atoms): 23 s on 4 vCPUs (AMD EPYC).", "VASP, SCAN single point, 7 runs (light settings): from 2.0 min (7 atoms, 243 k-points) to 16 min (14 atoms, 128 k-points, spin-polarised) on 4 vCPUs (AMD EPYC), summing to 49 min.", "VASP, SCAN single point, 8 runs (spin-polarised): from 4.0 min (7 atoms, 400 k-points) to 30 min (28 atoms, 45 k-points) on 16 vCPUs, summing to 1.8 h.", "The learned potential PET-OMat, finite-difference Hessian to precondition DFT's relaxation, 3 runs: from 8 s to 10 s (both of those: 7 atoms) on 4 vCPUs (AMD EPYC), summing to 27 s.", "VASP, SCAN relaxation, 2 runs (7 atoms, spin-polarised): 8.3 min (400 k-points, 3 steps) and 8.8 min (243 k-points, 4 steps) on 16 vCPUs (Intel Xeon).", "VASP, SCAN relaxation (28 atoms, 45 k-points, spin-polarised, 6 steps): 72 min on 32 vCPUs (AMD EPYC).", "VASP, SCAN single point with band energies (28 atoms, 45 k-points, bands at 185 k-points, spin-polarised): 78 min on 32 vCPUs (Intel Xeon).", "Together these used 117 vCPU-hours."]}}